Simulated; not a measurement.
{"material": "amorphous Zn₀.₈Ta₀.₂O₁.₃ on monolayer WS₂", "family": "amorphous insulators on monolayer channels", "design": {"channel": "WS2", "host": "Zn", "guest": "Ta", "share": 0.2, "nitrogen": 0}, "what": "one periodic stack of amorphous Zn₀.₈Ta₀.₂O₁.₃ and monolayer WS₂, with two interfaces", "formula": "Ta12W12Zn48H8O82S24", "method": "A stack is periodic, with one perfect trigonal prismatic sheet of 12 formula units between the two faces of a film of the insulator. The film was melted and quenched alone by the learned potential PET-MAD, with every mass set to 25 u, and four hydrogens on each face, which extra anions balance (two H₂O in an oxide). Restraints kept it within 21 Å, the anions apart, and each hydrogen on an anion near its face. That potential, with D3's dispersion, laid the sheet on the film and set the stack's height. Then r²SCAN+rVV10 relaxed its atoms for up to about eight steps at Γ, and r²SCAN at one other k-point lined up the sheet and the film's middle by the potentials at their atoms. The insulator's edges are medians over 6 cells of the glass alone, which PET-MAD quenched and r²SCAN relaxed. They are from PBE0 with 1/ε∞ of exact exchange, in one snapshot of PET-MAD's zero-point and 300 K vibrations. The sheet is cut from the 2H crystal, as r²SCAN+rVV10 relaxes that. Its edges are the free sheet's in HSE06, each moved as spin–orbit coupling moves r²SCAN's. The code is our DFT code, but for the crystal, the spin–orbit shifts and the glass's ε∞, which are VASP's.", "check_against_measurements": {"summary": "This method failed its check, against 20 barriers for holes by photoemission on MoS₂ and WS₂ of one or more layers. A change of insulator was 1.31 eV off (root mean square), where 0.5 was allowed and predicting no change gives 1.28. The values were 1.0 eV off, and the worst, one each of TiO₂ and ZnO, 2.5 eV. Three changes of channel on silica were 0.95 eV off, against 0.57. Six conduction edges by internal photoemission were from 0.4 eV too low to 1.4 eV too high. These figures are from before hydrogen was tethered to the anions in the melt. The channel's gap, which the barrier for electrons subtracts, is unchecked, as are the density, the permittivity and the bonds.", "properties": {}}, "caveats": ["The barriers rest on the dipoles of the film's faces, which the potential and the assumed amount of hydrogen set, and the standard errors leave that out. The potential feels no long-range field, and nothing keeps a film unpolarised. So a stack's barriers are for the film's middle, between faces whose own can differ by 2 eV. An insulator that is grown on a sheet may meet it quite differently, and its screening of the sheet's gap isn't included.", "A stack has a gap if r²SCAN gives it over 0.3 eV at its one k-point. The others are averaged in, and the mean is unsound if they are the majority.", "By our own rule, a cell is partly crystallised if its cations' strongest Bragg peak is over half a perfect crystal's. Glassy ones have 0.15 to 0.4 of it, and some lie between.", "The hybrid's gaps of these glasses can miss those of real films by about 2 eV either way. Silica's is 9.9 eV against a measured 8.9 (Afanas'ev and Stesmans, 2000).", "The quick quench leaves defects in some films, such as molecules of water, or silicon with under four anions."], "this_stack": {"electron_barrier_ev": 0.534, "hole_barrier_ev": 1.641, "r2scan_gap_at_one_k_point_ev": 2.163}, "mean_of_all_stacks": {"electron_barrier_ev": 0.797, "hole_barrier_ev": 1.379, "percent_with_a_gap": 100.0}, "partly_crystallised": false, "strongest_bragg_peak_of_the_cations": 0.183, "closest_pair_across_without_hydrogen": {"atoms": "S–O", "angstrom": 2.81}, "hydrogens_on_no_anion": 0, "quench_ps": 16.2, "structure_from_learned_potential": {"lattice_angstrom": [[10.97, 0.0, 0.0], [-5.485, 9.5, 0.0], [0.0, 0.0, 26.037]], "sites_fractional": [["W", 0.1682, 0.6694, 0.0454], ["S", 0.8307, 0.3361, 0.9861], ["S", 0.8347, 0.3372, 0.1047], ["W", 0.3324, 0.0017, 0.0466], ["S", 0.0012, 0.6692, 0.9851], ["S", 1.0, 0.6689, 0.1036], ["W", 0.1661, 0.1687, 0.0447], ["S", 0.8335, 0.8357, 0.9834], ["S", 0.8327, 0.8369, 0.1037], ["W", 0.3331, 0.5026, 0.045], ["S", 0.0008, 0.17, 0.9838], ["S", 0.9987, 0.1684, 0.1043], ["W", 0.5004, 0.8367, 0.0459], ["S", 0.1665, 0.5029, 0.9847], ["S", 0.1658, 0.5013, 0.105], ["W", 0.4997, 0.3375, 0.0464], ["S", 0.1689, 0.0024, 0.985], ["S", 0.1645, 0.0022, 0.1052], ["W", 0.6664, 0.6697, 0.0443], ["S", 0.334, 0.3359, 0.9853], ["S", 0.3311, 0.3356, 0.1055], ["W", 0.8328, 0.0028, 0.0437], ["S", 0.499, 0.6704, 0.985], ["S", 0.5006, 0.6692, 0.1052], ["W", 0.6662, 0.169, 0.0463], ["S", 0.3345, 0.8371, 0.9866], ["S", 0.3333, 0.8359, 0.1065], ["W", 0.8319, 0.503, 0.045], ["S", 0.4986, 0.1696, 0.9879], ["S", 0.4999, 0.1701, 0.1066], ["W", 0.9999, 0.8366, 0.0442], ["S", 0.6652, 0.5015, 0.9849], ["S", 0.6677, 0.5056, 0.1055], ["W", 0.0, 0.3356, 0.0444], ["S", 0.6648, 0.0044, 0.9849], ["S", 0.6686, 0.0032, 0.1056], ["O", 0.7906, 0.9202, 0.2519], ["Zn", 0.9625, 0.31, 0.339], ["Zn", 0.176, 0.8174, 0.4601], ["Zn", 0.4346, 0.1997, 0.3693], ["O", 0.2545, 0.2772, 0.5206], ["O", 0.496, 0.5431, 0.5863], ["Ta", 0.0478, 0.9395, 0.3719], ["O", 0.2193, 0.5931, 0.7426], ["Zn", 0.1527, 0.2361, 0.3853], ["Zn", 0.2908, 0.1654, 0.2788], ["O", 0.0961, 0.2969, 0.7167], ["Zn", 0.5505, 0.6351, 0.8107], ["Zn", 0.8182, 0.7699, 0.2353], ["O", 0.8367, 0.8587, 0.3865], ["O", 0.0255, 0.6686, 0.575], ["O", 0.9824, 0.8162, 0.1983], ["O", 0.4811, 0.0374, 0.4282], ["Zn", 0.7681, 0.3834, 0.6878], ["O", 0.8259, 0.3358, 0.5674], ["O", 0.0318, 0.9594, 0.5585], ["Zn", 0.4368, 0.7754, 0.4713], ["O", 0.8278, 0.1437, 0.4404], ["O", 0.3663, 0.8191, 0.3308], ["O", 0.5929, 0.2786, 0.726], ["Zn", 0.8564, 0.8897, 0.857], ["Zn", 0.654, 0.8803, 0.6788], ["O", 0.1985, 0.5559, 0.8508], ["O", 0.7919, 0.0228, 0.8569], ["O", 0.7444, 0.581, 0.263], ["O", 0.4638, 0.7085, 0.5316], ["Zn", 0.85, 0.8059, 0.7394], ["O", 0.9695, 0.4573, 0.7817], ["O", 0.6276, 0.119, 0.5182], ["O", 0.2285, 0.1132, 0.3546], ["O", 0.2967, 0.8664, 0.8792], ["Ta", 0.931, 0.7445, 0.545], ["Zn", 0.1101, 0.8371, 0.254], ["Zn", 0.4181, 0.6847, 0.7331], ["Zn", 0.6655, 0.9652, 0.7944], ["Zn", 0.1607, 0.6854, 0.3439], ["O", 0.2832, 0.0049, 0.2477], ["O", 0.9056, 0.6607, 0.745], ["Zn", 0.7149, 0.1617, 0.8726], ["Zn", 0.3502, 0.3551, 0.8207], ["Ta", 0.4797, 0.1439, 0.489], ["Ta", 0.6236, 0.5181, 0.3189], ["O", 0.7757, 0.8727, 0.5086], ["O", 0.0487, 0.9893, 0.7343], ["O", 0.9015, 0.3038, 0.887], ["O", 0.1753, 0.4776, 0.5844], ["O", 0.8117, 0.2245, 0.6659], ["O", 0.5605, 0.5675, 0.4585], ["Zn", 0.9779, 0.1945, 0.8635], ["Zn", 0.3136, 0.4093, 0.6978], ["O", 0.9476, 0.6363, 0.8702], ["O", 0.3038, 0.0433, 0.6869], ["O", 0.2928, 0.0073, 0.5008], ["O", 0.1577, 0.19, 0.236], ["Ta", 0.8559, 0.9702, 0.5724], ["O", 0.4618, 0.3425, 0.3091], ["Zn", 0.6981, 0.411, 0.5703], ["O", 0.3898, 0.6002, 0.6641], ["O", 0.4005, 0.4867, 0.7631], ["O", 0.9175, 0.1513, 0.5409], ["O", 0.7542, 0.576, 0.5257], ["O", 0.6873, 0.0177, 0.3351], ["Zn", 0.9843, 0.4884, 0.8606], ["Ta", 0.5515, 0.2367, 0.7967], ["O", 0.7764, 0.3341, 0.2255], ["Zn", 0.3774, 0.3907, 0.4614], ["Ta", 0.9236, 0.1586, 0.6919], ["O", 0.6442, 0.1294, 0.7982], ["Zn", 0.1575, 0.0928, 0.669], ["O", 0.0262, 0.4006, 0.4892], ["O", 0.0093, 0.1728, 0.333], ["O", 0.798, 0.0125, 0.735], ["O", 0.7519, 0.7388, 0.8107], ["Zn", 0.0003, 0.4921, 0.6009], ["Ta", 0.3651, 0.9114, 0.6574], ["O", 0.8153, 0.3452, 0.3208], ["O", 0.6531, 0.4138, 0.8221], ["Ta", 0.3616, 0.6219, 0.5944], ["Zn", 0.1618, 0.5105, 0.4351], ["Zn", 0.8964, 0.4969, 0.2636], ["Zn", 0.1059, 0.8197, 0.8594], ["Zn", 0.8513, 0.443, 0.3867], ["Zn", 0.1515, 0.0728, 0.5018], ["O", 0.5676, 0.8427, 0.4164], ["O", 0.4685, 0.2747, 0.4385], ["O", 0.6798, 0.7301, 0.6984], ["O", 0.5867, 0.0187, 0.234], ["Zn", 0.6848, 0.1407, 0.6002], ["Ta", 0.5194, 0.9545, 0.3701], ["Zn", 0.6199, 0.6642, 0.5268], ["O", 0.2582, 0.7106, 0.4453], ["O", 0.532, 0.1536, 0.8752], ["O", 0.9975, 0.7869, 0.4783], ["Zn", 0.6546, 0.6079, 0.643], ["O", 0.5914, 0.6654, 0.3321], ["O", 0.3549, 0.1836, 0.7999], ["O", 0.1397, 0.2628, 0.8227], ["Zn", 0.4125, 0.9549, 0.2685], ["O", 0.7626, 0.3609, 0.4547], ["Ta", 0.8327, 0.2587, 0.4927], ["Zn", 0.8498, 0.9843, 0.4452], ["O", 0.4977, 0.7829, 0.7991], ["Zn", 0.3886, 0.3366, 0.5786], ["O", 0.4457, 0.5086, 0.8691], ["Zn", 0.6841, 0.184, 0.2794], ["O", 0.6532, 0.43, 0.6398], ["O", 0.802, 0.7711, 0.5962], ["O", 0.9643, 0.5046, 0.6729], ["O", 0.0654, 0.6573, 0.2788], ["Zn", 0.1427, 0.4232, 0.7849], ["Ta", 0.0528, 0.6109, 0.7342], ["O", 0.9806, 0.0786, 0.6391], ["O", 0.4858, 0.8884, 0.7003], ["O", 0.3176, 0.278, 0.6485], ["O", 0.3468, 0.7874, 0.6028], ["O", 0.004, 0.908, 0.3022], ["O", 0.5118, 0.286, 0.5394], ["O", 0.1665, 0.78, 0.7876], ["Zn", 0.6718, 0.475, 0.4569], ["Zn", 0.6332, 0.7095, 0.4076], ["O", 0.1818, 0.7781, 0.6845], ["O", 0.705, 0.9665, 0.6112], ["O", 0.1158, 0.8207, 0.3839], ["Zn", 0.745, 0.8825, 0.3232], ["O", 0.2557, 0.41, 0.4158], ["O", 0.063, 0.06, 0.4349], ["Zn", 0.9789, 0.0708, 0.2676], ["O", 0.0472, 0.4973, 0.3759], ["O", 0.5129, 0.1099, 0.3297], ["Zn", 0.1327, 0.0869, 0.8004], ["Zn", 0.476, 0.2376, 0.6644], ["O", 0.0515, 0.9619, 0.8571], ["Zn", 0.1759, 0.9134, 0.7405], ["Zn", 0.8186, 0.5991, 0.8155], ["O", 0.4986, 0.0895, 0.6243], ["Zn", 0.1112, 0.3221, 0.5342], ["Zn", 0.3163, 0.7554, 0.8242], ["O", 0.7192, 0.515, 0.3777], ["H", 0.7763, 0.3204, 0.189], ["H", 0.9764, 0.7502, 0.1725], ["H", 0.1637, 0.1576, 0.2022], ["H", 0.6359, 0.9659, 0.237], ["H", 0.2489, 0.5341, 0.8762], ["H", 0.5024, 0.4997, 0.8954], ["H", 0.3684, 0.9653, 0.8794], ["H", 0.5146, 0.1985, 0.9038]]}, "structure_after_r2scan": {"lattice_angstrom": [[10.97, 0.0, 0.0], [-5.485, 9.5, 0.0], [0.0, 0.0, 26.037]], "sites_fractional": [["W", 0.1103, 0.5916, 0.0458], ["S", 0.7744, 0.2564, 0.9858], ["S", 0.7773, 0.2589, 0.1055], ["W", 0.2763, 0.9247, 0.0454], ["S", 0.9442, 0.5906, 0.985], ["S", 0.9426, 0.5919, 0.1051], ["W", 0.1107, 0.0923, 0.0439], ["S", 0.7773, 0.7595, 0.9838], ["S", 0.7771, 0.7595, 0.1044], ["W", 0.2772, 0.426, 0.0454], ["S", 0.944, 0.0937, 0.9839], ["S", 0.9442, 0.0917, 0.1047], ["W", 0.4434, 0.759, 0.0458], ["S", 0.1109, 0.4261, 0.9851], ["S", 0.1101, 0.4246, 0.1059], ["W", 0.4436, 0.2585, 0.0454], ["S", 0.1114, 0.9248, 0.9839], ["S", 0.1103, 0.9271, 0.1041], ["W", 0.6102, 0.5928, 0.0445], ["S", 0.2785, 0.2604, 0.9844], ["S", 0.276, 0.2578, 0.1051], ["W", 0.7767, 0.9259, 0.0444], ["S", 0.4427, 0.5935, 0.9851], ["S", 0.4446, 0.5923, 0.1057], ["W", 0.6089, 0.0909, 0.0463], ["S", 0.2761, 0.7574, 0.9855], ["S", 0.2764, 0.7588, 0.1063], ["W", 0.7764, 0.4251, 0.0452], ["S", 0.4425, 0.0903, 0.9861], ["S", 0.4423, 0.0917, 0.1064], ["W", 0.9441, 0.7592, 0.0443], ["S", 0.6101, 0.425, 0.9846], ["S", 0.6103, 0.4265, 0.1053], ["W", 0.9439, 0.2591, 0.045], ["S", 0.6084, 0.9256, 0.9849], ["S", 0.6115, 0.9251, 0.1059], ["O", 0.7989, 0.9335, 0.2516], ["Zn", 0.9167, 0.2551, 0.3553], ["Zn", 0.1874, 0.836, 0.4562], ["Zn", 0.4445, 0.2162, 0.3688], ["O", 0.2667, 0.293, 0.5207], ["O", 0.5067, 0.5572, 0.586], ["Ta", 0.0545, 0.9636, 0.3686], ["O", 0.2293, 0.6057, 0.7396], ["Zn", 0.1686, 0.2577, 0.3846], ["Zn", 0.303, 0.1797, 0.2774], ["O", 0.1072, 0.3126, 0.7159], ["Zn", 0.569, 0.6576, 0.809], ["Zn", 0.8376, 0.7882, 0.2392], ["O", 0.8444, 0.8739, 0.386], ["O", 0.0364, 0.6824, 0.577], ["O", 0.9815, 0.7962, 0.1971], ["O", 0.493, 0.0552, 0.4275], ["Zn", 0.7806, 0.3985, 0.6877], ["O", 0.8397, 0.352, 0.5657], ["O", 0.042, 0.9725, 0.5571], ["Zn", 0.4573, 0.809, 0.4742], ["O", 0.8585, 0.1811, 0.4326], ["O", 0.38, 0.8356, 0.3306], ["O", 0.6072, 0.2946, 0.726], ["Zn", 0.8746, 0.918, 0.8549], ["Zn", 0.6648, 0.8956, 0.678], ["O", 0.2185, 0.5832, 0.851], ["O", 0.8072, 0.0495, 0.8571], ["O", 0.7507, 0.5959, 0.2651], ["O", 0.4763, 0.7254, 0.5321], ["Zn", 0.8674, 0.8301, 0.7386], ["O", 0.9836, 0.4803, 0.783], ["O", 0.6459, 0.1371, 0.515], ["O", 0.2409, 0.1337, 0.3528], ["O", 0.3211, 0.9008, 0.8809], ["Ta", 0.9438, 0.7573, 0.545], ["Zn", 0.1206, 0.8447, 0.2523], ["Zn", 0.4279, 0.7048, 0.734], ["Zn", 0.6799, 0.988, 0.7948], ["Zn", 0.174, 0.7032, 0.3456], ["O", 0.2909, 0.0169, 0.246], ["O", 0.9273, 0.6885, 0.7458], ["Zn", 0.7331, 0.1956, 0.8726], ["Zn", 0.3629, 0.3804, 0.8207], ["Ta", 0.4929, 0.1609, 0.4885], ["Ta", 0.6308, 0.5348, 0.3198], ["O", 0.7848, 0.8935, 0.5063], ["O", 0.0648, 0.0113, 0.7339], ["O", 0.9213, 0.333, 0.888], ["O", 0.1859, 0.4893, 0.5866], ["O", 0.8265, 0.2439, 0.664], ["O", 0.5737, 0.5838, 0.4589], ["Zn", 0.9921, 0.2197, 0.8632], ["Zn", 0.326, 0.4307, 0.6977], ["O", 0.9689, 0.6672, 0.8715], ["O", 0.3168, 0.0612, 0.6857], ["O", 0.3065, 0.0239, 0.5005], ["O", 0.1667, 0.212, 0.2395], ["Ta", 0.8675, 0.9858, 0.5704], ["O", 0.4724, 0.357, 0.3089], ["Zn", 0.7106, 0.4264, 0.5702], ["O", 0.4103, 0.6244, 0.6637], ["O", 0.4179, 0.51, 0.7619], ["O", 0.9292, 0.1666, 0.5366], ["O", 0.7663, 0.5905, 0.5253], ["O", 0.7049, 0.041, 0.3367], ["Zn", 0.0049, 0.5184, 0.8618], ["Ta", 0.5662, 0.2631, 0.7971], ["O", 0.7826, 0.3584, 0.226], ["Zn", 0.3912, 0.4078, 0.4623], ["Ta", 0.9361, 0.1754, 0.6902], ["O", 0.6471, 0.1449, 0.8012], ["Zn", 0.1712, 0.1129, 0.6689], ["O", 0.0436, 0.4247, 0.4905], ["O", 0.0082, 0.1507, 0.3397], ["O", 0.8094, 0.032, 0.734], ["O", 0.7701, 0.7651, 0.8097], ["Zn", 0.0118, 0.5051, 0.6021], ["Ta", 0.3781, 0.9284, 0.6562], ["O", 0.8304, 0.3476, 0.3234], ["O", 0.6727, 0.4436, 0.8195], ["Ta", 0.3731, 0.6363, 0.5945], ["Zn", 0.1799, 0.5343, 0.4351], ["Zn", 0.9209, 0.4995, 0.2683], ["Zn", 0.1287, 0.8495, 0.8599], ["Zn", 0.8701, 0.469, 0.3839], ["Zn", 0.1646, 0.0887, 0.5009], ["O", 0.5863, 0.8683, 0.4177], ["O", 0.4821, 0.2913, 0.4383], ["O", 0.6993, 0.7511, 0.6969], ["O", 0.5977, 0.0362, 0.2345], ["Zn", 0.6975, 0.1566, 0.5983], ["Ta", 0.5315, 0.9718, 0.3699], ["Zn", 0.6326, 0.6811, 0.5271], ["O", 0.2798, 0.7367, 0.4443], ["O", 0.5566, 0.2001, 0.8791], ["O", 0.0082, 0.7938, 0.4787], ["Zn", 0.6648, 0.6228, 0.643], ["O", 0.5964, 0.6814, 0.3339], ["O", 0.3705, 0.2091, 0.7992], ["O", 0.1547, 0.2871, 0.8226], ["Zn", 0.4209, 0.9683, 0.2682], ["O", 0.7791, 0.3812, 0.4535], ["Ta", 0.8515, 0.2826, 0.4908], ["Zn", 0.8634, 0.0077, 0.4436], ["O", 0.513, 0.8043, 0.7991], ["Zn", 0.4004, 0.3507, 0.5788], ["O", 0.4737, 0.5296, 0.8685], ["Zn", 0.6886, 0.2054, 0.2781], ["O", 0.6656, 0.4454, 0.6396], ["O", 0.8089, 0.7864, 0.593], ["O", 0.9761, 0.5234, 0.6737], ["O", 0.082, 0.6684, 0.2795], ["Zn", 0.1513, 0.4425, 0.7849], ["Ta", 0.0675, 0.632, 0.7342], ["O", 0.9944, 0.097, 0.6369], ["O", 0.4975, 0.9047, 0.6995], ["O", 0.3318, 0.298, 0.6491], ["O", 0.3576, 0.8021, 0.6022], ["O", 0.012, 0.9149, 0.2989], ["O", 0.5244, 0.3006, 0.5394], ["O", 0.1885, 0.8022, 0.7879], ["Zn", 0.6869, 0.4935, 0.4559], ["Zn", 0.6435, 0.7284, 0.4089], ["O", 0.1949, 0.7973, 0.6844], ["O", 0.7199, 0.9852, 0.6104], ["O", 0.1272, 0.8474, 0.3827], ["Zn", 0.748, 0.8937, 0.3226], ["O", 0.2692, 0.4276, 0.4168], ["O", 0.075, 0.0761, 0.4352], ["Zn", 0.9873, 0.0829, 0.2675], ["O", 0.0607, 0.5211, 0.379], ["O", 0.5224, 0.1246, 0.3291], ["Zn", 0.1495, 0.1122, 0.7994], ["Zn", 0.4887, 0.2545, 0.6648], ["O", 0.0693, 0.9885, 0.8566], ["Zn", 0.1921, 0.9337, 0.7406], ["Zn", 0.8401, 0.6278, 0.8163], ["O", 0.5119, 0.1061, 0.6232], ["Zn", 0.1238, 0.338, 0.5345], ["Zn", 0.3387, 0.7858, 0.8271], ["O", 0.7317, 0.5306, 0.3773], ["H", 0.7933, 0.3341, 0.1914], ["H", 0.9551, 0.7049, 0.1832], ["H", 0.1771, 0.2011, 0.2032], ["H", 0.6497, 0.986, 0.2377], ["H", 0.266, 0.5591, 0.8769], ["H", 0.5405, 0.5134, 0.8869], ["H", 0.3899, 0.0007, 0.8808], ["H", 0.5515, 0.2597, 0.9052]]}, "definitions": "The barrier for holes is the channel's valence edge less the insulator's, and that for electrons is the insulator's conduction edge less the channel's. By our own rule, the glass's valence edge passes over one filled level for every 20 anions, which in oxides usually puts it 0.2 to 0.7 eV under the highest, and with nitrogen can put it further. Its conduction edge passes over up to as many empty levels that are spread over fewer than ten atoms.", "run_times": ["r²SCAN and HSE06 on the channel in our DFT code, 2 runs (3 to 12 atoms): 22 to 28 s each on 16 vCPUs (AMD EPYC, Intel Xeon).", "melt, quench and vibrations of the glass with PET-MAD, 6 runs (115 atoms): 2,824 to 3,117 s each on 4 vCPUs (AMD EPYC).", "r²SCAN relaxation of the glass in our DFT code, 6 runs (115 atoms): 147 to 1,244 s each on 16 vCPUs (AMD EPYC, Intel Xeon).", "levels of the glass in our DFT code, once with HSE06 and twice with dielectric-dependent PBE0, 6 runs (115 atoms): 307 to 850 s each on 16 vCPUs (AMD EPYC, Intel Xeon).", "melt and quench of the film with PET-MAD, 16 runs (150 atoms): 2,291 to 3,642 s each on 4 vCPUs (AMD EPYC).", "relaxation of the sheet on the film with PET-MAD and D3, 16 runs (186 atoms): 314 to 884 s each on 4 vCPUs (AMD EPYC, Intel Xeon).", "r²SCAN+rVV10 relaxation of the stack in our DFT code, 16 runs (186 atoms): 72 to 226 s each on 16 vCPUs (AMD EPYC, Intel Xeon)."]}